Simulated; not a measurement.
{"formula": "RbK2IrH6", "space_group": "Fm-3m", "property": "spin–orbit splittings at the band edges", "method": {"name": "r²SCAN with spin–orbit coupling", "program": "dft", "known_error": "In our tests on 11 semiconductors with no atom heavier than tellurium, r²SCAN's split-off energies were typically 5% under the measured ones (in Carrier and Wei, arXiv:cond-mat/0403409), while its gaps are usually too narrow, and its spin splittings have had only one test against measurement (Sakano et al., arXiv:1205.3005)."}, "notes": ["The bands, and so the gap, were made self-consistent with spin–orbit coupling, with no atom moved.", "The crystal has an inversion, which with time reversal keeps every level twofold, so no band's spins are split.", "The remaining notes are on the crystal's structure and ground state.", "The gap in r²SCAN is typically 20 to 30% too narrow, by our tests.", "With spin–orbit coupling a gap in r²SCAN is usually too narrow, so it needn't be nearer the real one than the gap without."], "structure": {"cell": {"a": 8.496}, "sites": [["Rb", "4a", 0, 0, 0], ["K", "8c", 0.25, 0.25, 0.25], ["Ir", "4b", 0.5, 0.5, 0.5], ["H", "24e", 0.3039, 0, 0]], "relaxed_in": "r²SCAN", "starting_structure": "a calculated one from the Alexandria database"}, "values": {"r²SCAN_gap_without_the_coupling_eV": 3.78, "r²SCAN_gap_with_the_coupling_eV": 3.46, "valence_top_at": "W", "conduction_bottom_at": "X", "valence_split_off_energy_eV": 0.61, "valence_spin_splitting_meV": 0, "valence_spin_splitting_coefficient_α_eV_Å": 0, "conduction_spin_splitting_meV": 0, "conduction_spin_splitting_coefficient_α_eV_Å": 0}, "ground_state": {"method": "r²SCAN", "program": "dft", "energy_above_hull_meV_per_atom": 17, "magnetic_order": "none"}, "notes_on_the_results": {"notes": ["Without the coupling, the valence edge at W has three levels within 80 meV. With it, the second pair of levels there lies 604 meV lower than the first, and the third 628 meV lower. That fits one threefold level which the crystal field has split, with a split-off energy of 612 meV, though the levels' orbitals weren't examined. The coupling has the reverse of its sign in p orbitals, so papers often give this energy a minus sign.", "Without the coupling, the conduction edge isn't a threefold level that lies clear of the other bands, so it gets no split-off energy."]}, "run_times": {"this_property": ["r²SCAN+SOC single point with band energies (10 atoms, 4×4×4 k-mesh, with a search for the band edges over many further k-points): 5 s on 16 vCPUs (Intel Xeon)."]}}